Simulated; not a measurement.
{"formula": "C10H6CdN10O6", "space_group": "C2/c", "property": "band gap", "method": {"name": "HSE06, without phonons or spin–orbit coupling, but for the values that name the coupling", "program": "dft", "known_error": "In our tests on 150 semiconductors to which it gave 1 to 4 eV, HSE06 missed the measured gap by 0.3 eV on average, and was up to about 1 eV too narrow in ionic ones."}, "notes": ["Coordinates of k are in the reciprocal axes of the conventional cell."], "values": {"band_gap_eV": 2.91, "gap_type": "direct", "valence_top_at": "zone-boundary point k = (1, 0, 0)", "conduction_bottom_at": "zone-boundary point k = (1, 0, 0)", "least_direct_gap_eV": 2.91, "band_gap_with_spin_orbit_eV": 2.91}, "structure": {"cell": {"a": 17.902, "b": 6.243, "c": 13.828, "beta": 108.41}, "sites": [["Cd", "4e", 0, 0.2433, 0.25], ["C", "8f", 0.0528, 0.4576, 0.5846], ["C", "8f", 0.1138, 0.4141, 0.6814], ["C", "8f", 0.1661, 0.4839, 0.8508], ["C", "8f", 0.1748, 0.271, 0.6876], ["C", "8f", 0.227, 0.3406, 0.8561], ["O", "8f", 0.0043, 0.048, 0.6386], ["O", "8f", 0.098, 0.1852, 0.9747], ["O", "8f", 0.1131, 0.053, 0.3676], ["N", "8f", 0.0057, 0.4095, 0.4149], ["N", "8f", 0.0597, 0.3653, 0.5005], ["N", "8f", 0.0698, 0.0617, 0.9027], ["N", "8f", 0.1091, 0.4809, 0.2637], ["N", "8f", 0.2314, 0.2338, 0.7747], ["H", "8f", 0.1631, 0.4284, 0.4171], ["H", "8f", 0.1765, 0.1853, 0.6201], ["H", "8f", 0.2264, 0.1852, 0.0725]], "relaxed_in": "r²SCAN+rVV10", "starting_structure": "a measured one from the Crystallography Open Database"}, "ground_state": {"method": "r²SCAN+rVV10", "program": "dft", "energy_above_hull_meV_per_atom": 535, "band_gap_eV": 1.62, "magnetic_order": "none"}, "notes_on_the_results": {"notes": ["Spin–orbit coupling doesn't change the gap in r²SCAN on this structure, and so is taken not to change HSE06's."]}, "run_times": {"this_property": ["HSE06 single point with band energies (66 atoms, 16 k-points, bands at 3 k-points): 98 s on 32 vCPUs (AMD EPYC).", "r²SCAN single point, 2 runs (66 atoms): 10 s (16 k-points) and 20 s (60 k-points) on 16 vCPUs (AMD EPYC).", "r²SCAN single point with band energies, 2 runs (66 atoms, 16 k-points): 25 s (bands at 37 k-points) and 33 s (bands at 52 k-points) on 16 vCPUs (AMD EPYC).", "r²SCAN+SOC single point with band energies (66 atoms, 16 k-points, with a search for the band edges over many further k-points): 31 s on 16 vCPUs (AMD EPYC).", "Together these used 84 vCPU-minutes.", "Of these, the runs added for a study of the band edges with spin–orbit coupling (methods run: r²SCAN, r²SCAN+SOC) used 32 vCPU-minutes.", "A calculation may also rest on runs that weren't added for it."]}}